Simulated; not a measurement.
{"formula": "Sr2Ca6Ni", "space_group": "Fm-3m", "property": "electric field gradients and quadrupole couplings", "method": {"name": "r²SCAN", "program": "dft", "known_error": "In our tests on 74 crystals, none a known magnet or with a U, 83 quadrupole couplings lay typically 10% from the measured ones, but small ones can be far off, and in four salts with nearly degenerate d orbitals Fe's Mössbauer splittings were mostly 1.6 to 3 times too large."}, "notes": ["The gradients are for atoms at rest. Vzz is the tensor's principal value of largest size. A coupling is the size of eQVzz/h, for the isotope's tabulated quadrupole moment Q (Stone, IAEA, INDC(NDS)-0833, 2021).", "The gradients are those of the magnetic state, whose order, uneven filling of the orbitals or slight distortion can give a site a gradient or an asymmetry that the structure's symmetry forbids. Where it makes a site's atoms differ, the largest is given. An NQR line leaves out the hyperfine field of that order, which would split it.", "The remaining notes are on the crystal's structure and ground state.", "r²SCAN can give a metal moments that are too large, or that the real one lacks, and can choose the wrong order."], "structure": {"cell": {"a": 11.397}, "sites": [["Sr", "8c", 0.25, 0.25, 0.25], ["Ca", "24e", 0.244, 0, 0], ["Ni", "4a", 0, 0, 0]], "relaxed_in": "r²SCAN", "starting_structure": "a calculated one from the Alexandria database"}, "values": {"sites": {"Sr": {"Vzz_1e21_V_per_m2": 0.0}, "Ca": {"Vzz_1e21_V_per_m2": -1.64, "asymmetry": 0.0, "Vzz_axis": "along ⟨100⟩ (towards a neighbouring Ni)", "isotope": "43Ca", "quadrupole_coupling_size_MHz": 1.62, "highest_NQR_line_MHz": 0.348}, "Ni": {"Vzz_1e21_V_per_m2": 0.0}}}, "ground_state": {"method": "r²SCAN", "program": "dft", "energy_above_hull_meV_per_atom": 18, "magnetic_order": "ferromagnetic"}, "notes_on_the_results": {"notes": ["Among the atoms of Ca, Vzz lies along 3 different directions."]}, "run_times": {"this_property": ["r²SCAN single point with electric field gradients, 2 runs (9 atoms, spin-polarised): 59 s (10×10×10 k-mesh) and 2.9 min (8×8×8 k-mesh) on 16 vCPUs (AMD EPYC)."]}}